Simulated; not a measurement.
{"formula": "AuI", "space_group": "P4_2/ncm", "property": "the cohesive energy", "method": {"name": "diffusion Monte Carlo on cohesion, starting from the crystal as relaxed in r²SCAN+rVV10", "program": "QMCPACK 4.4.0; Quantum ESPRESSO 7.5", "as_run": ["QMCPACK calculated the energy by diffusion Monte Carlo, with the nodes of LDA's orbitals, for the structure that r²SCAN+rVV10 relaxed, and moved no atom."], "by_quantity": ["cohesive energy: diffusion Monte Carlo"], "in_general": "Fixed-node diffusion Monte Carlo on LDA's orbitals with ccECP pseudopotentials, extrapolated from two supercells and two time steps, without vibrations or spin–orbit coupling. In our tests this set-up missed twelve simple crystals' measurements without zero-point energy (Goldzak et al., 2022) by 0.05 eV per atom on average and 0.12 at most. r²SCAN's average was 0.06. This set-up missed some compounds of Ti or later groups' metals by up to 0.8. Quantum ESPRESSO gives the crystal's orbitals and size corrections, and QMCPACK its energy. The free atoms are QMCPACK's on PySCF's orbitals, or PySCF's alone for H, Li, Be, Na and Mg. Our own scripts extrapolate the energies.", "caveats": ["In our tests, compounds of Cu, Ag and Au were bound too weakly, by up to 0.6 eV for each such atom, so the cohesive energy of AuI may be up to 0.30 eV per atom too low, beyond its error.", "Spin–orbit coupling, which is left out, lowers the free atoms by about 0.16 eV per atom, by measured or calculated levels, so the cohesive energy of AuI is too high by up to about that much, here and in a functional alike.", "The error is that of the walks' statistics and of the extrapolation from two supercells to an endless crystal, with an allowance for the fixed nodes and the pseudopotentials. That allowance, 0.06 eV per atom, mostly cancels between two forms of one formula. But a run scatters by about 0.02, or about its statistical error where that is larger, and such scatter doesn't cancel."]}, "notes": ["QMCPACK calculated the energy by diffusion Monte Carlo, with the nodes of LDA's orbitals, for the structure that r²SCAN+rVV10 relaxed, and moved no atom.", "The error is that of the walks' statistics and of the extrapolation from two supercells to an endless crystal, with an allowance for the fixed nodes and the pseudopotentials. That allowance, 0.06 eV per atom, mostly cancels between two forms of one formula. But a run scatters by about 0.02, or about its statistical error where that is larger, and such scatter doesn't cancel. The statistical error is a chosen aim, which longer walks would lower."], "values": {"cohesive_energy_by_diffusion_Monte_Carlo_in_eV_per_atom": 2.3, "correction_by_diffusion_Monte_Carlo_to_the_cohesive_energy_in_eV_per_atom": null}, "structure": {"origin_choice": 2, "cell": {"a": 4.249, "c": 14.137}, "sites": [["Au", "4c", 0, 0, 0.5], ["I", "4e", 0.25, 0.25, 0.1528]], "relaxed_in": "r²SCAN+rVV10", "starting_structure": "a measured one from the Crystallography Open Database"}, "notes_on_the_results": {"notes": ["Cohesive energy by diffusion Monte Carlo: 2.30 ± 0.09 eV per atom, from free atoms with the same pseudopotentials, without zero-point motion.", "r²SCAN+rVV10 itself gives 2.66 eV per atom. The difference, −0.36, doesn't count as a correction, since this set-up may have a larger error for such a compound.", "The walks were in supercells of 8 and 24 atoms at a time step of 0.025 Ha⁻¹, and in the smaller at 0.05 too. Their cohesive energies were first corrected in LDA, by +0.122 and −0.224 eV per atom for their k-points, and by −0.768 and −0.256 for their size, after Kwee, Zhang and Krakauer (2008). The extrapolation to an endless crystal then changes the larger's by +0.042, and that to no time step by −0.009. The walks' statistics alone give an error of 0.048. In our tests, compounds of Cu, Ag and Au were bound too weakly, by up to 0.6 eV for each such atom, so the cohesive energy of AuI may be up to 0.30 eV per atom too low, beyond its error. Spin–orbit coupling, which is left out, lowers the free atoms by about 0.16 eV per atom, by measured or calculated levels, so the cohesive energy of AuI is too high by up to about that much, here and in a functional alike."], "on_the_method": {"uncertainty_of_the_calculation": {"cohesive energy": "0.09 eV per atom"}}}, "run_times": {"this_calculation": ["Quantum ESPRESSO, LDA ground states without and with the KZK finite-size correction (8 atoms, 72 k-points, 440 Ry cutoff): 13 min on 32 vCPUs (AMD EPYC)."]}}